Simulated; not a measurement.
{"formula": "Sc3As2S", "space_group": "Immm", "property": "Raman spectrum", "method": {"name": "harmonic modes at Γ, from force constants by perturbation theory in r²SCAN", "program": "The DFT code, with our own scripts for the modes and their symmetries", "known_error": "In our tests on 8 metals, half of 23 measured Raman lines were met within 2.1%, but three were 13 to 15% off."}, "notes": ["Only a few kinds of bond are examined in naming a mode's motion, so it may also stretch others.", "The lines' areas aren't calculated.", "The k-points can move a metal's low modes far: in our tests a denser mesh raised one by half in one metal, and made a large imaginary one real in another."], "caution": "Some of these results are doubtful; see the notes after them.", "values": {"lines_allowed_by_symmetry": 6, "strongest_line_cm-1": null, "strongest_line_percent_of_area": null, "strongest_line_efficiency_1e-9_per_cm_per_sr": null, "total_efficiency_1e-9_per_cm_per_sr": null, "lines": [{"frequency_cm-1": 122, "symmetry": "B3g", "kinetic_energy_and_motion": "As 60%, Sc 40%"}, {"frequency_cm-1": 154, "symmetry": "B2g", "kinetic_energy_and_motion": "Sc 50%, As 50%"}, {"frequency_cm-1": 179, "symmetry": "Ag", "kinetic_energy_and_motion": "As 65%, Sc 35%"}, {"frequency_cm-1": 211, "symmetry": "B2g", "kinetic_energy_and_motion": "As 50%, Sc 50%; stretches Sc–As"}, {"frequency_cm-1": 244, "symmetry": "Ag", "kinetic_energy_and_motion": "Sc 65%, As 35%; stretches Sc–As"}, {"frequency_cm-1": 261, "symmetry": "B3g", "kinetic_energy_and_motion": "Sc 60%, As 40%; stretches Sc–As"}], "optical_modes_by_where_symmetry_allows_them": {"Raman": "2Ag + 2B2g + 2B3g", "infrared": "3B1u + 3B2u + 3B3u"}}, "structure": {"cell": {"a": 3.814, "b": 5.396, "c": 11.424}, "sites": [["Sc", "2a", 0, 0, 0], ["Sc", "4i", 0, 0, 0.3339], ["As", "4j", 0.5, 0, 0.1668], ["S", "2d", 0.5, 0, 0.5]], "relaxed_in": "r²SCAN", "starting_structure": "a calculated one from the Open Quantum Materials Database"}, "ground_state": {"method": "r²SCAN", "program": "dft", "energy_above_hull_meV_per_atom": 0, "magnetic_order": "none"}, "notes_on_the_results": {"notes": ["In r²SCAN the crystal has no gap, so any laser would be in resonance.", "A separate calculation of its harmonic spectrum, by frozen waves, found no imaginary mode at its own wavevectors."]}, "run_times": {"this_property": ["r²SCAN DFPT Γ-point phonons with their ground state (6 atoms, 960 k-points): 13 min on 16 vCPUs (Intel Xeon)."]}}